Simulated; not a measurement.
{"formula": "Cs3PuF7", "space_group": "Cm", "property": "magnetic ground state among collinear orders", "method": {"name": "r²SCAN+U (U = 1 eV on Pu)", "program": "dft", "known_error": "Our tests don't give its error for the magnetic order of a compound of Np or Pu, and it can choose the wrong order, or give one to a crystal that really has none."}, "notes": ["The moments are spins alone, and a site's is that within a sphere whose radius is about 0.4 of its atom's shortest bond.", "The values with spin–orbit coupling rest on a further run, with no atom moved and the spins started along c. All the others leave it out. A small change in an actinide's spin doesn't show that the coupling matters little.", "The moments on plutonium are the spins alone, without the orbital moment, which opposes the spin and is usually as large or larger. The real moments on plutonium, and their order, may be quite different, or they may vanish.", "With spin–orbit coupling a gap in r²SCAN+U is usually too narrow, so it needn't be nearer the real one than the gap without."], "caution": "Some of these results are doubtful; see the notes after them.", "structure": {"cell": {"a": 9.98, "b": 9.071, "c": 7.521, "beta": 130.18}, "sites": [["Cs", "2a", 0, 0, 0], ["Cs", "4b", 0.0134, 0.2693, 0.5611], ["Pu", "2a", 0.5507, 0, 0.1036], ["F", "2a", 0.3682, 0, 0.1769], ["F", "2a", 0.6938, 0, 0.9708], ["F", "2a", 0.8325, 0, 0.4452], ["F", "4b", 0.1178, 0.278, 0.2711], ["F", "4b", 0.3817, 0.16, 0.8194]], "relaxed_in": "r²SCAN+U (U = 1 eV on Pu)", "starting_structure": "a calculated one from the Alexandria database"}, "values": {"magnetic_order": "ferromagnetic", "kind_of_order_is_decided_in_this_method": false, "net_moment_μB_per_formula_unit": 4.0, "magnetisation_T": 0.18, "site_moments_μB": {"Pu": 3.53}, "with_spin_orbit": {"sizes_of_spin_moments_μB": {"Pu": 3.37}, "net_spin_moment_μB_per_formula_unit": 3.85}, "without_it_on_the_same_k_points": {"sizes_of_spin_moments_μB": {"Pu": 3.53}, "net_spin_moment_μB_per_formula_unit": 4.0}, "list_of_orders": [{"order": "spins opposed in all of the Pu–Pu pairs at 6.69 Å, none at 6.79 Å and none at 7.27 Å", "energy_meV_per_magnetic_atom": -1.4}, {"order": "spins opposed in none of the Pu–Pu pairs at 6.69 Å, none at 6.79 Å and all at 7.27 Å", "energy_meV_per_magnetic_atom": -1.4}, {"order": "spins opposed in all of the Pu–Pu pairs at 6.69 Å, all at 6.79 Å and all at 7.27 Å", "energy_meV_per_magnetic_atom": -0.6}, {"order": "spins opposed in none of the Pu–Pu pairs at 6.69 Å, all at 6.79 Å and none at 7.27 Å", "energy_meV_per_magnetic_atom": -0.2}, {"order": "parallel spins", "energy_meV_per_magnetic_atom": 0}]}, "ground_state": {"method": "r²SCAN+U", "program": "dft", "energy_above_hull_meV_per_atom": 14}, "notes_on_the_results": {"notes": ["By their coarse meshes of k-points, the list's energies can be several meV off.", "The crystal lies 14 meV per atom above another structure of this formula, one built by analogy with a form of Cs₃NpF₇, in space group Cm too but with its atoms arranged differently.", "The magnetic order is undecided, since the lowest states are too close to rank with confidence. One of them has opposed spins and no net moment, and the values are for another.", "This is the lowest state found from eight collinear starts. The list's distances and energies, per Pu, are from rougher runs with fewer k-points, on the structure relaxed from parallel spins. The differences below zero are too small for those runs to tell, and the lowest had no final run. The list leaves out further states, from 0.0 up.", "An order of the f orbitals strains the crystal by up to 1.1% and shifts atoms by up to 0.07 Å, which is averaged out in the structure that is given.", "The electrons with a U may settle in several states, and this is the lowest that a search found in this cell. The orbitals with a U have less symmetry than the starting structure, and the atoms were free to follow. An order of f orbitals can distort a crystal far more here than it really does."]}}